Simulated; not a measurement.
{"material": "amorphous SiO₂/largely crystalline HfO₂ with an oxide layer of 50% Ac and 50% Hg", "family": "dipole layers between amorphous silica and largely crystalline hafnia", "design": {"dopant": "Hg", "codopant": "Ac", "share": 50}, "added_cations_1e14_per_cm2": {"Ac": 3.63, "Hg": 3.63}, "method": "Learned potentials made this structure. NEP89 quenched the two films, and PET-MAD relaxed them, and then, with every mass set to 25 u, melted the middle of the stack at 5000 K, held it at 3200 K for 4.5 ps, cooled it to 1400 K in 9 ps and then to 100 K, and relaxed it. r²SCAN at 500 eV (PAW, Γ point, dipole correction) then relaxed it for up to 12 steps, towards 0.12 eV/Å. Atoms tagged 0 stayed where the potentials put them, and those tagged 2 moved as one body. The undoped stacks' and crystalline oxides' values were calculated beforehand in the DFT code, with the same PAW files. A threshold shift is the vacuum step of a blank, which is the same stack with a layer of HfO₂, less this stack's.", "check_against_measurements": "This method missed its check: for six elements, differences between mean shifts were 0.32 V off, where 0.25 was allowed and predicting no change gives 0.44. That supports a large change's direction, and not its size. The other quantities are unchecked. No measured shift was compared for Ac. No measured shift was compared for Hg.", "limits": "There is no silicon channel, gate metal or fixed charge, and the layer was put at the interface by hand. The potentials have no explicit long-range electrostatics. PET-MAD's energies favour large dipoles more than r²SCAN's do, so it probably exaggerates differences between layers. The slab's free faces can set its gap. The melt's height is fixed by an assumed volume for each oxide, which the added thickness mostly repeats.", "note": "This is one small glass. Its step scatters from glass to glass by 0.6 to 1.2 V, depending on the layer, so only the mean of many is a prediction. A state's shares are as the DFT code divides it among the atoms, and another division would give other shares.", "zero_of_the_shifts": "The blank only adds HfO₂ to HfO₂, which should shift nothing, yet its vacuum step lies 0.26 ± 0.05 V from that of the stack with no layer, for an unknown cause. So the zero of these shifts is unsure by about that much, and those from the blank were mostly more negative than the measured ones.", "r2SCAN": {"vacuum_step_hafnia_less_silica_eV": -1.124, "slab_gap_eV": 2.759, "highest_filled_state_shares": {"O": 0.8, "Si": 0.02, "Hf": 0.01, "Hg": 0.16, "Ac": 0.01}, "lowest_empty_state_shares": {"O": 0.5, "Si": 0.03, "Hf": 0.0, "Hg": 0.46, "Ac": 0.01}, "threshold_shift_V": 0.126, "largest_force_left_eV_per_angstrom": 1.733, "dopants": {"Ac": {"effective_coordination_number": 5.5, "oxygen_bond_angstrom": 2.515, "share_of_its_oxygens_on_Si": 0.37, "share_of_its_oxygens_on_Hf": 0.63}, "Hg": {"effective_coordination_number": 2.73, "oxygen_bond_angstrom": 2.271, "share_of_its_oxygens_on_Si": 0.89, "share_of_its_oxygens_on_Hf": 0.11}}, "Si_O_Si_bridges": 42, "oxygens_on_one_Si": 12, "O_O_bonds": 1}, "structure_from_the_learned_potentials": {"cell_angstrom": [10.5, 10.5, 30.0], "elements": "O O Si Si Si Si O Si O O O Si O O O O O O O O Si Si Si Si O O O O O O O Si O O O O O O Si O Si O O O Si Si Si Si O O Si Si Si O O O Si O O O O O O Si Si Si O O O O O O Hf O O O Hf O Hf O O Hf Hf O Hf O O O O Hf O Hf Hf O O O O O O O O O O O O O O O O Hf O O Hf Hf O Hf O O O O Hf Hf Hf O Hf Hf Hf Hf O O O O O O Hf O O O O Hf Hf O O Hf Hg Hg O O Hg Ac O O O O Ac O Ac Ac O O Hg O", "tags": "010000111110011101010010010000100010011011011011111011111011000100110000112111222221222122211122112221212111111212222112121212211211222112112121111111111111111111", "positions_angstrom": [[1.488, 1.186, 7.137], [3.439, 1.566, 9.754], [5.208, 3.607, 6.481], [2.001, 6.512, 8.702], [0.108, 1.765, 7.832], [2.524, 10.424, 6.911], [0.612, 1.584, 9.424], [5.352, 9.55, 14.194], [3.178, 5.937, 12.276], [10.21, 0.746, 13.421], [8.498, 2.935, 11.599], [10.142, 4.735, 8.132], [2.964, 9.984, 8.43], [8.435, 7.156, 13.05], [4.395, 9.744, 10.634], [5.863, 3.227, 14.869], [0.076, 7.246, 5.338], [9.942, 4.918, 13.644], [6.92, 10.474, 6.35], [6.113, 8.536, 13.137], [5.449, 0.636, 6.684], [6.545, 5.991, 6.623], [4.604, 5.233, 11.913], [3.738, 6.014, 6.346], [5.057, 3.62, 8.098], [6.765, 4.039, 10.158], [7.717, 6.801, 5.867], [5.443, 2.107, 6.004], [2.614, 6.814, 5.514], [1.752, 9.341, 5.98], [2.191, 7.138, 10.147], [5.653, 4.68, 9.161], [9.348, 0.839, 7.323], [1.266, 7.563, 7.706], [6.681, 6.706, 14.874], [9.539, 5.99, 7.311], [3.376, 6.123, 7.931], [4.141, 10.255, 13.245], [8.337, 4.171, 10.601], [9.103, 8.836, 6.453], [3.321, 9.827, 11.9], [2.117, 0.364, 11.529], [10.342, 3.314, 7.351], [6.429, 0.148, 14.683], [6.804, 3.402, 16.191], [9.23, 7.217, 6.267], [4.352, 3.553, 14.303], [7.465, 6.415, 16.29], [4.574, 5.161, 10.274], [9.097, 4.171, 9.196], [1.942, 1.678, 10.467], [4.172, 0.146, 9.309], [2.083, 7.012, 11.756], [7.806, 2.14, 16.241], [8.888, 5.539, 11.244], [0.546, 6.794, 12.208], [9.61, 6.082, 12.59], [7.96, 9.428, 8.547], [1.776, 2.989, 11.352], [5.936, 6.07, 12.384], [6.523, 4.466, 6.055], [3.907, 4.44, 5.918], [3.986, 0.092, 6.164], [6.817, 7.08, 13.322], [1.427, 7.761, 6.089], [8.323, 10.082, 7.121], [4.716, 3.732, 12.611], [3.885, 4.998, 14.793], [5.176, 6.732, 6.156], [1.083, 5.178, 8.742], [6.45, 5.825, 8.274], [5.37, 0.556, 8.303], [7.58, 1.115, 20.433], [6.096, 2.563, 20.205], [7.537, 4.247, 22.84], [1.862, 9.632, 16.832], [3.992, 7.163, 20.369], [9.369, 5.613, 21.112], [7.538, 8.028, 24.219], [0.542, 6.781, 22.637], [4.037, 4.252, 22.849], [5.788, 5.363, 23.123], [4.035, 8.031, 24.224], [5.905, 8.0, 20.081], [5.788, 0.119, 23.131], [0.537, 4.252, 22.849], [9.287, 1.482, 24.612], [9.672, 10.066, 16.253], [2.286, 1.487, 24.619], [4.037, 2.783, 24.243], [5.787, 1.484, 24.609], [0.402, 7.19, 20.433], [7.484, 6.822, 20.537], [0.876, 3.34, 20.03], [2.287, 9.179, 24.656], [2.287, 3.931, 24.662], [7.564, 5.168, 19.278], [9.041, 7.963, 20.285], [9.284, 3.927, 24.661], [0.54, 9.506, 22.839], [4.029, 1.534, 22.656], [3.721, 8.26, 18.51], [2.286, 6.736, 24.602], [5.832, 3.669, 17.461], [7.536, 1.529, 22.654], [9.575, 3.395, 17.799], [7.792, 0.508, 18.559], [5.669, 5.572, 21.031], [2.25, 8.318, 20.566], [9.448, 1.371, 17.224], [2.322, 5.754, 20.916], [4.025, 6.782, 22.639], [0.092, 8.358, 16.803], [0.539, 8.029, 24.224], [5.789, 9.175, 24.651], [2.287, 0.125, 23.137], [7.537, 9.502, 22.833], [0.315, 2.156, 15.916], [3.283, 2.389, 14.538], [4.035, 9.506, 22.839], [2.247, 9.672, 18.85], [0.537, 2.782, 24.244], [4.229, 1.438, 20.436], [9.288, 6.732, 24.591], [0.356, 1.474, 20.509], [9.287, 5.363, 23.123], [2.287, 5.369, 23.128], [5.618, 4.296, 19.327], [5.796, 0.197, 21.013], [5.79, 3.929, 24.662], [0.462, 0.742, 18.673], [2.268, 0.593, 20.828], [5.785, 6.735, 24.59], [0.539, 1.534, 22.656], [7.537, 2.78, 24.24], [3.728, 3.248, 19.729], [9.327, 0.203, 21.076], [9.286, 9.172, 24.649], [0.4, 5.728, 18.998], [9.449, 4.297, 19.527], [9.289, 0.119, 23.132], [0.584, 8.365, 18.702], [7.535, 6.775, 22.635], [2.253, 4.563, 19.21], [0.001, 2.774, 12.549], [6.274, 1.917, 11.758], [2.599, 8.449, 12.313], [3.997, 0.382, 18.774], [7.36, 0.112, 10.165], [1.718, 0.672, 14.872], [6.417, 7.025, 17.351], [2.219, 4.666, 17.253], [7.735, 4.787, 16.147], [8.986, 2.596, 20.434], [5.89, 9.384, 17.885], [1.236, 7.041, 15.874], [3.605, 6.606, 16.409], [0.154, 4.667, 15.997], [4.083, 5.712, 18.921], [8.967, 7.027, 16.485], [8.328, 0.461, 14.042], [4.703, 8.895, 15.511]]}, "structure_after_r2SCAN": {"cell_angstrom": [10.5, 10.5, 30.0], "elements": "O O Si Si Si Si O Si O O O Si O O O O O O O O Si Si Si Si O O O O O O O Si O O O O O O Si O Si O O O Si Si Si Si O O Si Si Si O O O Si O O O O O O Si Si Si O O O O O O Hf O O O Hf O Hf O O Hf Hf O Hf O O O O Hf O Hf Hf O O O O O O O O O O O O O O O O Hf O O Hf Hf O Hf O O O O Hf Hf Hf O Hf Hf Hf Hf O O O O O O Hf O O O O Hf Hf O O Hf Hg Hg O O Hg Ac O O O O Ac O Ac Ac O O Hg O", "tags": "010000111110011101010010010000100010011011011011111011111011000100110000112111222221222122211122112221212111111212222112121212211211222112112121111111111111111111", "positions_angstrom": [[1.488, 1.186, 7.137], [3.449, 1.564, 9.749], [5.208, 3.607, 6.481], [2.001, 6.512, 8.702], [0.108, 1.765, 7.832], [2.524, 10.424, 6.911], [0.612, 1.625, 9.427], [5.375, 9.889, 14.078], [3.061, 5.955, 12.211], [10.476, 1.685, 14.284], [8.562, 3.138, 11.735], [10.142, 4.735, 8.132], [2.964, 9.984, 8.43], [8.349, 7.413, 12.968], [4.388, 9.717, 10.612], [6.058, 3.557, 14.752], [0.076, 7.246, 5.338], [9.798, 5.158, 13.583], [6.92, 10.474, 6.35], [6.045, 8.743, 13.13], [5.449, 0.636, 6.684], [6.545, 5.991, 6.623], [4.56, 5.375, 11.88], [3.738, 6.014, 6.346], [5.057, 3.62, 8.098], [6.773, 4.029, 10.14], [7.717, 6.801, 5.867], [5.443, 2.107, 6.004], [2.614, 6.814, 5.514], [1.752, 9.341, 5.98], [2.162, 7.206, 10.119], [5.653, 4.68, 9.161], [9.348, 0.839, 7.323], [1.266, 7.563, 7.706], [6.665, 6.876, 14.835], [9.539, 5.99, 7.311], [3.376, 6.123, 7.931], [4.055, 10.44, 13.155], [8.309, 4.27, 10.629], [9.103, 8.836, 6.453], [3.282, 9.851, 11.833], [2.036, 0.317, 11.431], [10.342, 3.314, 7.351], [6.433, 0.594, 14.153], [6.839, 3.612, 16.163], [9.23, 7.217, 6.267], [4.512, 3.856, 14.287], [7.378, 6.638, 16.289], [4.587, 5.241, 10.246], [9.172, 4.183, 9.278], [1.951, 1.66, 10.431], [4.172, 0.146, 9.309], [2.018, 7.087, 11.722], [7.842, 2.332, 16.12], [8.721, 5.735, 11.182], [0.454, 6.95, 12.112], [9.478, 6.314, 12.496], [7.96, 9.428, 8.547], [1.946, 2.969, 11.349], [5.833, 6.313, 12.331], [6.523, 4.466, 6.055], [3.907, 4.44, 5.918], [3.986, 0.092, 6.164], [6.733, 7.279, 13.293], [1.427, 7.761, 6.089], [8.323, 10.082, 7.121], [4.732, 3.917, 12.598], [4.045, 5.309, 14.741], [5.176, 6.732, 6.156], [1.083, 5.178, 8.742], [6.45, 5.825, 8.274], [5.37, 0.556, 8.303], [7.459, 1.308, 20.439], [5.944, 2.712, 20.204], [7.405, 4.337, 22.771], [1.821, 9.727, 16.851], [3.849, 7.223, 20.35], [9.251, 5.699, 21.029], [7.406, 8.118, 24.15], [0.41, 6.871, 22.568], [3.905, 4.343, 22.78], [5.656, 5.454, 23.054], [3.904, 8.121, 24.155], [5.776, 8.072, 20.104], [5.656, 0.209, 23.062], [0.406, 4.342, 22.78], [9.155, 1.572, 24.542], [9.547, 10.301, 16.208], [2.154, 1.577, 24.55], [3.905, 2.873, 24.174], [5.656, 1.574, 24.54], [0.251, 7.269, 20.375], [7.357, 6.888, 20.48], [0.776, 3.457, 19.98], [2.156, 9.269, 24.586], [2.155, 4.021, 24.593], [7.447, 5.249, 19.196], [8.906, 8.047, 20.192], [9.152, 4.017, 24.592], [0.408, 9.596, 22.77], [3.898, 1.624, 22.587], [3.605, 8.37, 18.55], [2.154, 6.827, 24.533], [5.83, 3.664, 17.413], [7.404, 1.619, 22.585], [9.576, 3.424, 17.762], [7.748, 0.726, 18.516], [5.543, 5.639, 20.951], [2.085, 8.4, 20.562], [9.23, 1.402, 17.406], [2.201, 5.835, 20.816], [3.893, 6.872, 22.569], [0.02, 8.554, 16.72], [0.407, 8.119, 24.154], [5.658, 9.265, 24.582], [2.156, 0.215, 23.067], [7.406, 9.592, 22.763], [0.13, 2.283, 15.731], [3.532, 2.655, 14.691], [3.904, 9.596, 22.77], [2.127, 9.745, 18.914], [0.405, 2.872, 24.174], [4.087, 1.577, 20.377], [9.157, 6.822, 24.522], [0.234, 1.621, 20.504], [9.155, 5.453, 23.054], [2.155, 5.459, 23.058], [5.49, 4.396, 19.239], [5.673, 0.307, 20.878], [5.658, 4.019, 24.592], [0.345, 0.859, 18.638], [2.131, 0.681, 20.765], [5.654, 6.825, 24.52], [0.407, 1.624, 22.587], [7.405, 2.87, 24.17], [3.601, 3.343, 19.599], [9.196, 0.344, 21.004], [9.154, 9.262, 24.58], [0.269, 5.819, 18.884], [9.342, 4.413, 19.449], [9.157, 0.209, 23.063], [0.468, 8.453, 18.63], [7.404, 6.866, 22.566], [2.137, 4.662, 19.093], [0.194, 3.433, 12.301], [6.388, 1.891, 11.795], [2.609, 8.48, 12.325], [3.813, 0.529, 18.703], [7.415, 0.185, 10.105], [2.227, 0.924, 15.33], [6.282, 7.195, 17.32], [2.104, 4.783, 17.129], [7.726, 5.008, 16.248], [8.879, 2.75, 20.41], [5.776, 9.513, 18.08], [1.118, 7.2, 15.825], [3.537, 6.801, 16.421], [-0.073, 5.055, 16.033], [3.961, 5.816, 18.836], [8.877, 7.258, 16.472], [8.428, 0.992, 14.182], [4.739, 9.468, 15.493]]}, "run_times": ["melt and quench of 2 cells with the learned potential PET-MAD, 64 runs (162 atoms): 2,187 to 12,971 s each on 4 vCPUs (AMD EPYC, Intel Xeon).", "r²SCAN relaxation, 117 runs (162 atoms): 395 to 4,771 s each on 16 vCPUs (AMD EPYC, Intel Xeon).", "HSE06 single point (162 atoms): 1,364 s on 16 vCPUs (AMD EPYC)."]}